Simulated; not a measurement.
{"formula": "BaNiGa", "space_group": "C2/m", "property": "orbital make-up of the electronic states", "method": {"name": "r²SCAN+rVV10, with Löwdin's projections of the states", "program": "our DFT code", "known_error": "In our tests on 61 crystals, our DFT code and VASP agreed within 0.05 eV on a centre and 1 point on a share nine times in ten, but another choice of orbitals often changes a share by 10 to 60% of itself, and typically moves a centre by 0.1 eV, or by 0.3 for an early metal's d and 0.7 for a metal's p."}, "notes": ["Our DFT code projects the states on free atoms' orbitals, made orthogonal by Löwdin's method, and our own script averages over energy, so counts and shares are approximate.", "A shell's centre is the mean energy of the middle 80% of its filled states, over all its element's atoms, and its marks are the means around their 10% and 90% points. Its count includes its share of the bonds, so a formally empty shell has one too.", "Energies are from the Fermi level, and states are counted down to −12 eV, or −17 for Ba 5p, Ga 4s and Ga 4p. A shell may have gaps between its marks, so its centre is a mean and needn't be a level. Weight in a distant band can pull a mark far out, and the centre too.", "Densities of states are of both spins, and are converged to about 5%, except beside narrow peaks and in dips. Those at the Fermi level are averaged over about 0.1 eV, so beside a steep edge they take in its tail.", "The rest of the states lies in shells that aren't named, such as most elements' outer s, or in no orbital, as between the atoms. Most metals' empty p shells aren't projected on, so their neighbours' counts and shares take in part of that weight.", "The empty d shell of Ba is projected on for the shares, and not for the counts.", "The d shell of Ba is wide enough to take in part of the neighbours' states, so its weight at the Fermi level can be too high.", "These states are calculated without spin–orbit coupling, which would split Ba 5p."], "structure": {"cell": {"a": 5.921, "b": 6.52, "c": 8.267, "beta": 95.08}, "sites": [["Ba", "4i", 0.2362, 0, 0.2956], ["Ni", "4g", 0, 0.1991, 0], ["Ga", "4i", 0.2939, 0, 0.8938]], "relaxed_in": "r²SCAN+rVV10", "starting_structure": "a calculated one from the Alexandria database"}, "values": {"filled_shells": {"Ba 5p": {"electrons_per_atom": 5.9, "centre_eV": -13.98, "lower_mark_eV": -14.2, "upper_mark_eV": -13.7}, "Ni 3d": {"electrons_per_atom": 9.0, "centre_eV": -1.72, "lower_mark_eV": -2.7, "upper_mark_eV": -0.8}, "Ga 4s": {"electrons_per_atom": 1.4, "centre_eV": -6.27, "lower_mark_eV": -8.0, "upper_mark_eV": -2.5}, "Ga 4p": {"electrons_per_atom": 2.7, "centre_eV": -2.16, "lower_mark_eV": -6.5, "upper_mark_eV": -0.3}}, "states_at_the_fermi_level_per_eV_per_atom": 0.45, "mean_states_per_eV_per_atom_in_ranges_from_the_fermi_level": {"−1.5 to 0 eV": 1.08, "−0.3 to 0 eV": 0.77, "0 to 0.3 eV": 0.45, "0 to 1.5 eV": 0.71}, "shares_at_the_fermi_level_percent": {"Ga 4p": 30, "Ba 5d": 30, "Ni 3d": 29, "Ga 4s": 2, "the rest": 9}, "states_at_the_fermi_level_per_eV_per_atom_of_its_element": {"Ba 5d": 0.4, "Ni 3d": 0.4, "Ga 4s": 0.021, "Ga 4p": 0.41}}, "ground_state": {"method": "r²SCAN+rVV10", "program": "our DFT code", "energy_above_hull_meV_per_atom": 28, "magnetic_order": "none"}, "notes_on_the_results": {"notes": ["Within 1.5 eV of the Fermi level the density of states, per eV and atom and averaged over about 0.1 eV, is highest (1.94) at −1.30 eV. It stays above half of that from −2.53 to −1.12 eV, which reaches beyond those 1.5 eV. Within 1.5 eV of the Fermi level it is lowest (0.40) at +0.05 eV.", "The remaining notes are on the crystal's structure and ground state.", "Another structure of this formula, one built by analogy with a form of LaNiGa, in space group P2_1/c, lies 22 meV per atom below the crystal."]}, "run_times": {"this_property": ["Our DFT code, r²SCAN+rVV10 single point with density of states, 2 runs (6 atoms, 320 k-points, 1,800-point k-mesh for the density of states): 36 to 45 s each on 16 vCPUs (Intel Xeon).", "Of these, the runs added for the analysis of the shells (methods run: r²SCAN+rVV10) used 9.6 vCPU-minutes.", "Of these, the runs added for the analysis of the Fermi level (methods run: r²SCAN+rVV10) used 12 vCPU-minutes.", "A calculation may also rest on runs that weren't added for it."]}}